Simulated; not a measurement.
{"formula": "LaAs2", "space_group": "P2_1/c", "property": "lattice thermal conductivity", "of": {"temperature_K": 600}, "method": {"name": "the phonons' Boltzmann equation with three-phonon, four-phonon and isotope scattering, and wave-like tunnelling between branches, on forces from r²SCAN+rVV10", "program": "The DFT code, phono3py 4.13 and FourPhonon 1.3, with our own scripts for the force constants", "known_error": "In our test of r²SCAN near 300 K on 44 crystals that are bonded in three dimensions, it lay typically 13% above single crystals' measured values and 50% above polycrystals', and one in ten was off by a factor of 2."}, "notes": ["The conductivity is a mean over directions, for the perfect lattice as it is at 0 K, whether or not that survives to this temperature.", "The force constants were fitted to the forces in 118 randomly displaced supercells, with Born charges found by perturbation theory with r²SCAN.", "The strongest bonds set the cubic forces' share, which says little of a loosely held atom.", "The carriers' medians are weighted by the heat that each mode carries, and that of the free path needn't be the product of the other two. These medians follow whichever modes still carry the heat, so more scattering can raise them.", "Branches are counted from the lowest at each wavevector.", "The phonons' mesh has 675 wavevectors, and a listed mode's share of the heat is that of all its equivalent wavevectors together. The modes nearest Γ also stand for the longer waves that the mesh misses, so their shares, and those of the lowest frequencies, depend on the mesh.", "Tunnelling between branches is in the conductivity, and is left out of the shares of the heat and of the medians.", "The grains' walls are taken to scatter every phonon. The values by axis within one grain have the bulk crystal's tunnelling.", "An element's sites are numbered in the order in which the structure lists them.", "Wavevectors q are in the reciprocal axes of the conventional cell."], "caution": "The crystal's structure or ground state is in some doubt; see the notes after the results.", "structure": {"cell": {"a": 4.24, "b": 6.935, "c": 10.683, "beta": 106.6}, "sites": [["La", "4e", 0.0877, 0.1847, 0.361], ["As", "4e", 0.284, 0.6228, 0.4506], ["As", "4e", 0.4649, 0.15, 0.6704]], "relaxed_in": "r²SCAN+rVV10", "starting_structure": "a calculated one from the Materials Project"}, "values": {"conductivity_W_per_m_K": 2.3, "conductivity_by_axis_W_per_m_K": {"a": 2.5, "b": 2.0, "c": 2.3}, "principal_conductivities_W_per_m_K": [2.0, 2.3, 2.6], "isotopically_pure_conductivity_W_per_m_K": 2.3, "conductivity_in_100_nm_grains_W_per_m_K": 1.7, "conductivity_by_axis_within_one_100_nm_grain_W_per_m_K": {"a": 2.0, "b": 1.5, "c": 1.8}, "frequency_below_which_heat_is_carried_in_100_nm_grains_cm-1": {"50%": 58, "90%": 114}, "percent_of_heat_by_the_lowest_three_branches_in_100_nm_grains": 56, "lattice_thermal_diffusivity_mm2_per_s": 1.4, "isochoric_heat_capacity_MJ_per_m3_K": 1.63, "heat_carriers": {"median_free_path_nm": 18, "median_speed_km_per_s": 2.2, "median_lifetime_ps": 7.5, "percent_of_heat_capacity_that_carries_half_the_heat": 1.3}, "frequency_below_which_heat_is_carried_cm-1": {"50%": 47, "90%": 108}, "percent_of_heat_by_frequency_cm-1": {"0 to 20": 12, "20 to 40": 29, "40 to 60": 22, "60 to 80": 13, "80 to 100": 11, "100 to 120": 8, "120 to 140": 3, "over 140": 2}, "percent_of_heat_by_branch": {"1": 26, "2": 17, "3": 22, "4": 5, "5": 6, "6": 3, "7 to 36": 20}, "modes_that_carry_the_most_heat": [{"branch": 3, "at": "q = (0, 1/9, 1/5)", "equivalent_wavevectors": 4, "frequency_cm-1": 36, "speed_km_per_s": 4.2, "lifetime_ps": 25, "percent_of_heat": 2.8}, {"branch": 3, "at": "q = (1/15, 0, 0)", "equivalent_wavevectors": 2, "frequency_cm-1": 23, "speed_km_per_s": 4.2, "lifetime_ps": 46, "percent_of_heat": 2.6}, {"branch": 1, "at": "q = (0, 1/9, 0)", "equivalent_wavevectors": 2, "frequency_cm-1": 14, "speed_km_per_s": 2.5, "lifetime_ps": 97, "percent_of_heat": 2.0}, {"branch": 1, "at": "q = (0, 0, 1/5)", "equivalent_wavevectors": 2, "frequency_cm-1": 16, "speed_km_per_s": 2.5, "lifetime_ps": 80, "percent_of_heat": 2.0}, {"branch": 1, "at": "q = (1/15, 1/9, 0)", "equivalent_wavevectors": 4, "frequency_cm-1": 17, "speed_km_per_s": 2.1, "lifetime_ps": 71, "percent_of_heat": 1.9}, {"branch": 3, "at": "q = (0, 1/9, 0)", "equivalent_wavevectors": 2, "frequency_cm-1": 22, "speed_km_per_s": 4.0, "lifetime_ps": 35, "percent_of_heat": 1.8}, {"branch": 3, "at": "q = (0, 0, 1/5)", "equivalent_wavevectors": 2, "frequency_cm-1": 29, "speed_km_per_s": 4.4, "lifetime_ps": 21, "percent_of_heat": 1.6}, {"branch": 3, "at": "q = (1/15, 1/9, 0)", "equivalent_wavevectors": 4, "frequency_cm-1": 33, "speed_km_per_s": 4.2, "lifetime_ps": 13, "percent_of_heat": 1.3}], "heat_capacity_weighted_anharmonic_linewidth_percent_of_frequency": 2.7, "that_linewidth_without_four_phonon_scattering_percent": 1.5, "cubic_forces_at_classical_thermal_displacements_percent_of_harmonic": 27, "four_phonon_percent_of_heat_carrying_phonons_scattering": 8, "tunnelling_percent_of_conductivity": 7}, "ground_state": {"method": "r²SCAN+rVV10", "program": "dft", "energy_above_hull_meV_per_atom": 0, "magnetic_order": "none"}, "notes_on_the_results": {"notes": ["The direction of the lowest principal value lies along b.", "The conductivity would be 9% higher without four-phonon scattering, and 1% lower in the relaxation-time approximation.", "Our own correction for the longest sound waves, which phono3py's mesh samples poorly, gives 11% of the conductivity.", "Tunnelling isn't calculated again for the mean values without four-phonon scattering, with one isotope of each element and in grains, but is held at 0.16 W/(m K).", "By the fitted force constants, the lowest optical mode at Γ is 71 cm⁻¹, moving the atoms mostly along b, with 75% of its kinetic energy on As (49% on As1 and 26% on As2) and 25% on La; and the lowest mode of the waves that double the cell, at q = (0, 0, 1/2), is 40 cm⁻¹, moving the atoms mostly along b, with 52% of its kinetic energy on As (26% on As2 and 25% on As1) and 48% on La. Under 40 cm⁻¹ the fit can be off by tens of cm⁻¹, and can hide a weak instability.", "A separate calculation of its harmonic spectrum, by frozen waves, found no imaginary mode at its own wavevectors.", "The remaining notes are on the crystal's structure and ground state.", "In r²SCAN+rVV10, a gap as narrow as this crystal's is often half the real one, or less."]}, "run_times": {"this_property": ["Drawing of randomly displaced supercells: 1 s on 4 vCPUs (Intel Xeon).", "r²SCAN+rVV10 single point, 122 runs: from 24 s (36 atoms, 24 k-points) to 2.9 min (60 atoms, 40 k-points) on 16 vCPUs, summing to 1.8 h.", "r²SCAN DFPT permittivity and Born charges with their ground state (12 atoms, 72 k-points, further k-points of its own for the field's response): 2.2 min on 16 vCPUs (AMD EPYC).", "phono3py and FourPhonon, phonon Boltzmann transport with three-phonon scattering and randomly sampled four-phonon processes, after a fit of force constants to given forces (12 atoms, 675 three-phonon q-points): 6.6 min on 16 vCPUs (Intel Xeon).", "Together these used 31 vCPU-hours."]}}